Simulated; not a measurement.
{"formula": "HgCr2(P2O7)2", "space_group": "P-1", "property": "band gap", "method": {"name": "HSE06, without phonons or spin–orbit coupling, but for the values that name the coupling", "program": "dft", "known_error": "In our tests on 44 magnetic insulators of 3d metals, HSE06 missed the measured gap, mostly an edge of absorption, by 0.7 eV on average, and was usually too wide."}, "notes": ["Whether the gap is direct is judged in the zone of the magnetic cell, which is twice as large as the crystal's primitive cell and folds its bands.", "Excitations within a partly filled d shell can absorb light far below this gap.", "That is with the moments along c, and is only an estimate, since a magnet's band edges may be other states in the two methods.", "The remaining notes are on the crystal's structure and ground state.", "r²SCAN+U can choose the wrong magnetic order, or give one to a crystal that really has none."], "structure": {"cell": {"a": 4.818, "b": 6.854, "c": 7.948, "alpha": 91.81, "beta": 93.12, "gamma": 105.8}, "sites": [["Hg", "1a", 0, 0, 0], ["Cr", "1b", 0, 0, 0.5], ["Cr", "1e", 0.5, 0.5, 0], ["P", "2i", 0.0257, 0.6349, 0.755], ["P", "2i", 0.3836, 0.762, 0.3054], ["O", "2i", 0.1201, 0.8185, 0.6544], ["O", "2i", 0.1384, 0.3112, 0.0896], ["O", "2i", 0.1747, 0.894, 0.306], ["O", "2i", 0.2093, 0.5348, 0.3519], ["O", "2i", 0.2693, 0.5507, 0.8104], ["O", "2i", 0.3733, 0.1905, 0.5618], ["O", "2i", 0.466, 0.7458, 0.1221]], "relaxed_in": "r²SCAN+U (U = 1 eV on Cr)", "starting_structure": "a guess, made by putting other elements into another crystal's structure, and relaxing or resizing it with learned potentials"}, "values": {"band_gap_eV": 3.27, "gap_type": "indirect", "least_direct_gap_eV": 3.56, "band_gap_with_spin_orbit_eV": 3.28, "sizes_of_the_largest_moments_within_atomic_spheres_μB": {"Cr": 2.43}}, "ground_state": {"method": "r²SCAN+U", "program": "dft", "energy_above_hull_meV_per_atom": 0, "band_gap_eV": 1.87, "band_gap_with_spin_orbit_eV": 1.88, "magnetic_order": "antiferromagnetic"}, "notes_on_the_results": {"notes": ["The gap with spin–orbit coupling is HSE06's, plus the 0.01 eV that the coupling adds to the gap in r²SCAN+U on this structure."]}, "run_times": {"this_property": ["HSE06 single point with band energies (42 atoms, 20 k-points, bands at 7 k-points, spin-polarised): 1.8 min on 32 vCPUs (Intel Xeon)."]}}